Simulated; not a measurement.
{"formula": "Fr2TlVF6", "space_group": "R-3m", "property": "orbital make-up of the electronic states", "method": {"name": "r²SCAN+U (U = 1 eV on V), with Löwdin's projections of the states", "program": "our DFT code", "known_error": "In our tests on eleven compounds of Cr to Ni, VASP's U, which acts on other orbitals than our DFT code's, gave the d states 1 to 9 points more of the valence edge, in one made the lowest empty state another band's, and moved the d states' centre up by up to 0.4 eV and the anion's p down by up to 0.6 in the five where those were compared, while another choice of orbitals often changes a share by 10 to 60% of itself."}, "notes": ["Our DFT code projects the states on free atoms' orbitals, made orthogonal by Löwdin's method, and our own script averages over energy, so counts and shares are approximate.", "A shell's centre is the mean energy of the middle 80% of its filled states, over all its element's atoms, and its marks are the means around their 10% and 90% points. Its count includes its share of the bonds, so a formally empty shell has one too.", "What a shell has below the lowest energy that is counted, as in the 2s bands of N, O and F, is left out, so its count can be short.", "Energies are from the valence-band top, and states are counted down to −12 eV, or −17 for Tl 6s. A shell may have gaps between its marks, so its centre is a mean and needn't be a level. Weight in a distant band can pull a mark far out, and the centre too.", "The U lowers the filled states of the shell that it acts on and raises the empty ones, so these figures depend on its size.", "The shares of the highest filled and the lowest empty state are means over any states that are degenerate with them. Those within 0.3 eV can differ, since a flatter band nearby can outweigh that state.", "The rest of the states lies in shells that aren't named, such as most elements' outer s, or in no orbital, as between the atoms. Most metals' empty p shells aren't projected on, so their neighbours' counts and shares take in part of that weight.", "These states are calculated without spin–orbit coupling, which would split Tl 6p.", "The remaining notes are on the crystal's structure and ground state.", "Nearly all the compounds of Fr from which the hull is built are copies of like elements' compounds, so a missing competing phase is likelier than usual.", "In our tests on five chlorides and bromides, the gap in r²SCAN with a U was up to 1.5 eV too narrow. We have tested no fluoride, whose gap may be several eV too narrow.", "r²SCAN+U can choose the wrong magnetic order, or give one to a crystal that really has none.", "With a U, an order of the d orbitals can distort a crystal far more than it really does."], "caution": "The crystal's structure or ground state is in some doubt; see the notes after the results.", "values": {"filled_shells": {"Tl 6s": {"electrons_per_atom": 1.9, "centre_eV": -3.87, "lower_mark_eV": -7.1, "upper_mark_eV": -2.3}, "Tl 6p": {"electrons_per_atom": 0.5, "centre_eV": -5.83, "lower_mark_eV": -7.2, "upper_mark_eV": -4.1}, "V 3d": {"electrons_per_atom": 2.9, "centre_eV": -2.24, "lower_mark_eV": -5.7, "upper_mark_eV": 0.0}, "F 2p": {"electrons_per_atom": 5.7, "centre_eV": -4.44, "lower_mark_eV": -5.9, "upper_mark_eV": -3.5}}, "shares_within_0.3_eV_of_the_valence_band_top_percent": {"V 3d": 79, "F 2p": 18, "the rest": 2}, "shares_within_0.3_eV_of_the_conduction_band_bottom_percent": {"V 3d": 88, "F 2p": 10, "Tl 6p": 1, "the rest": 2}, "shares_of_the_highest_filled_state_percent": {"V 3d": 80, "F 2p": 19, "the rest": 1}, "shares_of_the_lowest_empty_state_percent": {"V 3d": 87, "F 2p": 9, "Tl 6p": 2, "the rest": 2}, "other_spins_edge_below_the_valence_band_top_eV": 2.12, "other_spins_edge_above_the_conduction_band_bottom_eV": 1.19, "top_and_bottom_have_opposite_spins": false}, "structure": {"cell": {"a": 6.571, "c": 16.182}, "sites": [["Fr", "6c", 0, 0, 0.2492], ["Tl", "3a", 0, 0, 0], ["V", "3b", 0, 0, 0.5], ["F", "18h", 0.14, 0.86, 0.5698]], "relaxed_in": "r²SCAN+U (U = 1 eV on V)", "starting_structure": "a guess, made by putting other elements into another crystal's structure, with its cell estimated from like compounds, by learned potentials and a fit to DFT's volumes"}, "ground_state": {"method": "r²SCAN+U", "program": "our DFT code", "energy_above_hull_meV_per_atom": 0, "magnetic_order": "ferromagnetic", "kind_of_order_is_decided_in_this_method": false}, "notes_on_the_results": {"notes": ["The remaining notes are on the crystal's structure and ground state.", "The crystal's structure is within 0.1 Å of space group Fm-3m.", "The crystal's relaxation began in space group Fm-3m with 10 atoms in the primitive cell, and didn't keep that symmetry.", "The magnetic order is undecided, since the lowest states are too close to rank with confidence.", "The electrons with a U may settle in several states, and this is the lowest that a search found in this cell."]}, "run_times": {"this_property": ["Our DFT code, r²SCAN+U single point with density of states (10 atoms, 5×5×5 k-mesh, 11×11×11 k-mesh for the density of states, spin-polarised): 55 s on 16 vCPUs (Intel Xeon)."]}}